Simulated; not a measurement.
{"formula": "Pd(IO3)2", "space_group": "Pbca", "property": "point defect", "of": {"defect": "interstitial O"}, "method": {"name": "HSE06 supercell at one k-point, with the atoms held where r²SCAN+rVV10 left them after a search in PBEsol, and corrected for its size", "program": "VASP 6.6.1, with our DFT code for the band gap and the permittivities, and pydefect 0.10.1 for the correction"}, "notes": ["Charges from +2 to −2 were calculated, in a supercell of 144 atoms whose images lie 11.9 Å apart. There, at one mean-value k-point, away from Γ, VASP relaxed 16 defect structures with PBEsol, and then, with r²SCAN+rVV10, the best at each charge that the defect held. A relaxation stops, often at its first step in the second functional, once it is predicted to gain under 4 meV more in the first or 8 meV in the second, and that gain is counted. One that runs out of steps may have up to 50 meV left. The size correction (after Kumagai and Oba) uses a static permittivity of 8.5 to 9.7 by axis.", "Each charge's spin was chosen at a k-point that splits degenerate levels, and in PBEsol unless another came close there, so a higher one may be the true one. Only its likeliest places were calculated, so a lower one may have been missed. Only the nearest neighbours are listed, so longer bonds may be left out.", "In such a compound of Pd, HSE06's gap may be too wide as well as too narrow, and the levels' depths err with it.", "The remaining notes are on the crystal's structure and ground state.", "In our tests on compounds of Rh, Ir, Pd, Pt or Au with oxygen or a halogen, the gap in r²SCAN+rVV10 was typically 30 to 50% narrower than HSE06's, which may itself be too wide."], "caution": "Some of these results are doubtful; see the notes after them.", "structure": {"cell": {"a": 5.858, "b": 5.947, "c": 14.876}, "sites": [["Pd", "4a", 0, 0, 0], ["I", "8c", 0.0355, 0.076, 0.3482], ["O", "8c", 0.1178, 0.6764, 0.6054], ["O", "8c", 0.1849, -0.0138, 0.4495], ["O", "8c", 0.2429, 0.7216, 0.2853]], "relaxed_in": "r²SCAN+rVV10", "starting_structure": "a measured one from the Crystallography Open Database"}, "values": {"host_band_gap_eV": 2.85, "stable_charges": [1, 0, -2], "transition_levels": [{"charges": "+1/0", "above_valence_band_eV": 0.5, "below_conduction_band_eV": 2.35}, {"charges": "0/-2", "above_valence_band_eV": 1.96, "below_conduction_band_eV": 0.89}]}, "ground_state": {"method": "r²SCAN+rVV10", "program": "our DFT code", "energy_above_hull_meV_per_atom": 7, "magnetic_order": "none"}, "notes_on_the_results": {"notes": ["VASP then ran HSE06 on five of the defect's structures and on the perfect cell, with the atoms held. Those are the states that were stable in r²SCAN or might become so, and the hybrid hasn't tested any other charge. The valence-band top is the perfect cell's highest level, moved by r²SCAN's step from its k-point to the true top, and the gap of 2.9 eV is HSE06's by our DFT code. These values leave out spin–orbit coupling, which narrows the ground state's gap by 0.04 eV.", "As the Fermi level rises through the gap, the defect's charge goes from +1 to 0, then −2. (+1/0) lies 0.50 eV above the valence-band top and 2.35 eV below the conduction-band bottom. (0/−2) lies 1.96 eV above the valence-band top and 0.89 eV below the conduction-band bottom. It takes more than one electron at once (negative U), and there the charge −1 lies 0.12 eV higher.", "Counting from the valence-band top, the study from r²SCAN+rVV10's energies, in the same gap, has (+2/+1) at 0.42 eV; (+1/0) at 0.81 eV; (0/−1) at 1.62 eV; (−1/−2) at 1.93 eV.", "At a charge of −2, it has 2 I at 1.90 to 2.09 Å, and 2 O atoms have moved 0.8 to 1.0 Å away from it. At a charge of 0, it has 1 O at 1.41 Å, and one O atom has moved 0.8 Å away from it. At a charge of +1, with one unpaired electron and 78% of the atoms' spin on one Pd and one O, it has 1 O at 1.40 Å.", "At a charge of +2, HSE06 leaves a force of 2.4 eV/Å, net of any in the perfect cell, on an atom of a localised state that misses being stable by 0.45 eV, so that state might gain up to some tenths of an eV by relaxing."], "on_the_method": {"known_error": "This sort of defect wasn't checked systematically, but donors' levels deeper than 0.1 eV were 0.3 eV from measured ones on average, and anion vacancies' 0.5 eV."}}, "run_times": {"this_property": ["Our DFT code, r²SCAN single point (36 atoms, 18 k-points): 19 s on 4 vCPUs (AMD EPYC).", "Our DFT code, r²SCAN single point (36 atoms, 80 k-points): 33 s on 16 vCPUs (Intel Xeon).", "Our DFT code, r²SCAN single point with band energies, 3 runs (36 atoms, 18 k-points): from 10 s (bands at 10 k-points) to 27 s (bands at 50 k-points) on 16 vCPUs, summing to 51 s.", "Our DFT code, HSE06 single point with band energies (36 atoms, 36 k-points, bands at 4 k-points): 7.5 min on 32 vCPUs (Intel Xeon).", "Our DFT code, r²SCAN single point with band energies (36 atoms, 36 k-points, bands at 4 k-points): 29 s on 16 vCPUs (Intel Xeon).", "Our DFT code, r²SCAN DFPT Γ-point phonons, permittivity and Born charges with their ground state (36 atoms, 32 k-points, further k-points of its own for the field's response): 3.0 min on 16 vCPUs (AMD EPYC).", "pydefect, finite-size charge corrections, 19 runs: 2 to 4 s each on 4 vCPUs (AMD EPYC), summing to 53 s.", "Its runs, timed or not, include those on the perfect crystal, and the semilocal search for the defect's structures."]}}